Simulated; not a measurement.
{"formula": "K3Lu(PO4)2", "space_group": "P-3", "property": "spin–orbit splittings at the band edges", "method": {"name": "r²SCAN with spin–orbit coupling", "program": "dft", "known_error": "In our tests on 11 semiconductors with no atom heavier than tellurium, r²SCAN's split-off energies were typically 5% under the measured ones (in Carrier and Wei, arXiv:cond-mat/0403409), while its gaps are usually too narrow, and its spin splittings have had only one test against measurement (Sakano et al., arXiv:1205.3005)."}, "notes": ["The bands, and so the gap, were made self-consistent with spin–orbit coupling, with no atom moved.", "The crystal has an inversion, which with time reversal keeps every level twofold, so no band's spins are split.", "r²SCAN puts lutetium's filled 4f level too high, so it may form the valence top here or mix into it, where a real crystal's doesn't.", "The remaining notes are on the crystal's structure and ground state.", "The gap in r²SCAN is typically 20 to 30% too narrow, by our tests."], "structure": {"cell": {"a": 9.627, "c": 7.666}, "sites": [["K", "1a", 0, 0, 0], ["K", "2d", "1/3", "2/3", 0.0094], ["K", "6g", 0.0016, 0.3345, 0.2516], ["Lu", "1b", 0, 0, 0.5], ["Lu", "2d", "1/3", "2/3", 0.535], ["P", "6g", 0.0128, 0.6723, 0.2662], ["O", "6g", 0.0085, 0.1867, 0.6693], ["O", "6g", 0.0719, 0.7021, 0.0796], ["O", "6g", 0.1396, 0.6624, 0.3835], ["O", "6g", 0.1498, 0.4853, 0.713]], "relaxed_in": "r²SCAN", "starting_structure": "a measured one from the Crystallography Open Database"}, "values": {"r²SCAN_gap_without_the_coupling_eV": 5.82, "r²SCAN_gap_with_the_coupling_eV": 5.79, "valence_top_at": "Γ", "conduction_bottom_at": "Γ", "valence_spin_splitting_meV": 0, "valence_spin_splitting_coefficient_α_eV_Å": 0, "conduction_spin_splitting_meV": 0, "conduction_spin_splitting_coefficient_α_eV_Å": 0}, "ground_state": {"method": "r²SCAN", "program": "dft", "energy_above_hull_meV_per_atom": 0, "magnetic_order": "none"}, "notes_on_the_results": {"notes": ["Without the coupling, neither edge is a threefold level that lies clear of the other bands, so no split-off energy is given."]}, "run_times": {"this_property": ["r²SCAN+SOC single point with band energies (42 atoms, 18 k-points, with a search for the band edges over many further k-points): 24 s on 16 vCPUs (AMD EPYC)."]}}